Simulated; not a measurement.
{"formula": "MgPaUO6", "space_group": "P-31c", "property": "electric field gradients and quadrupole couplings", "method": {"name": "r²SCAN", "program": "dft", "known_error": "In our tests on 74 crystals, none a known magnet or with a U, 83 quadrupole couplings lay typically 10% from the measured ones, but small ones can be far off, and in four salts with nearly degenerate d orbitals Fe's Mössbauer splittings were mostly 1.6 to 3 times too large."}, "notes": ["The gradients are for atoms at rest. Vzz is the tensor's principal value of largest size. A coupling is the size of eQVzz/h, for the isotope's tabulated quadrupole moment Q (Stone, IAEA, INDC(NDS)-0833, 2021).", "Spin–orbit coupling is left out, which can move the gradients at and beside Pa and U. In our tests it moved some heavy elements' by next to nothing, and Bi's in Bi₂Se₃ by over half.", "The gradients are those of the magnetic state, whose order, uneven filling of the orbitals or slight distortion can give a site a gradient or an asymmetry that the structure's symmetry forbids. Where it makes a site's atoms differ, the largest is given. An NQR line leaves out the hyperfine field of that order, which would split it.", "The remaining notes are on the crystal's structure and ground state.", "Few compounds of Pa have been made, so a missing competing phase is likelier than usual.", "A partly filled 5f shell has several states in r²SCAN, and a calculation can end in one that is up to 0.1 eV per atom above the lowest, with another gap and another ranking of the magnetic orders.", "The ground state's moments on uranium are the spins alone, without the orbital moments that spin–orbit coupling brings. The real moments on uranium, and their order, may be quite different, or they may vanish.", "r²SCAN puts the filled 5f levels of uranium too high and the empty ones too low, so the real gap may be much wider than r²SCAN's, as it was by 1.5 to 2 eV in our tests of three dioxides.", "With spin–orbit coupling a gap in r²SCAN is usually too narrow, so it needn't be nearer the real one than the gap without.", "r²SCAN can choose the wrong magnetic order, or give one to a crystal that really has none."], "caution": "The crystal's structure or ground state is in some doubt; see the notes after the results.", "values": {"sites": {"Mg": {"Vzz_1e21_V_per_m2": 0.27, "asymmetry": 0.0, "Vzz_axis": "along c", "isotope": "25Mg", "quadrupole_coupling_size_MHz": 1.28, "highest_NQR_line_MHz": 0.384}, "Pa": {"Vzz_1e21_V_per_m2": null}, "U": {"Vzz_1e21_V_per_m2": null}, "O": {"Vzz_1e21_V_per_m2": -2.01, "asymmetry": 0.57, "isotope": "17O", "quadrupole_coupling_size_MHz": 1.24, "highest_NQR_line_MHz": 0.353}}}, "structure": {"cell": {"a": 5.405, "c": 9.636}, "sites": [["Mg", "2c", "1/3", "2/3", 0.25], ["Pa", "2b", 0, 0, 0], ["U", "2d", "2/3", "1/3", 0.25], ["O", "12i", 0.0054, 0.3359, 0.1315]], "relaxed_in": "r²SCAN", "starting_structure": "a calculated one from the Alexandria database"}, "ground_state": {"method": "r²SCAN", "program": "dft", "energy_above_hull_meV_per_atom": 38, "magnetic_order": "ferromagnetic", "kind_of_order_is_decided_in_this_method": false}, "notes_on_the_results": {"notes": ["In 10²¹ V/m², Vzz comes out as −3.44 (asymmetry 0.00) at Pa and +27.9 (asymmetry 0.00) at U. That isn't given as a value, since the f shell may be partly filled, and this calculation can't be relied on for which of its orbitals are filled.", "The remaining notes are on the crystal's structure and ground state.", "The magnetic order is undecided, since the lowest states are too close to rank with confidence."]}, "run_times": {"this_property": ["r²SCAN single point with electric field gradients (18 atoms, 196 k-points, spin-polarised): 25 s on 16 vCPUs (Intel Xeon)."]}}